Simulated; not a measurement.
{"series": "CH2F2*, on the clean faces of conductors", "what_changes": "the face", "about": "These values are gathered from the members' own records, and the series may have further members that aren't given here. A pair of members is compared in the methods that have both. The methods disagree on it if two put it in opposite orders, each by more than any stated margin, and it's otherwise too close to tell if one is within that margin. Signs are counted likewise. A percentage is null where the mean size is within the margin. Agreement between methods doesn't show that they're right.", "quantities": [{"quantity": "the energy of CH2F2(g) → CH2F2*, in eV", "methods_and_checks": ["Plane-wave PAW DFT. rev-vdW-DF2 made the structures and vibrations, from starts that learned potentials proposed, and r²SCAN+rVV10, optB88-vdW and RPBE are single points on those structures. optB88-vdW is close kin to rev-vdW-DF2, so their agreement shows little, and RPBE has no dispersion, so it binds large fragments too weakly. A star marks what is adsorbed. Each fragment is alone in its cell on a clean face, where a film that grows is crowded and rough. Energies are electronic, with no zero-point energy unless they say so. Against 9 binding energies of H, O and small molecules on Ru, Rh and Ir, derived from measurements, the mean absolute error was 0.33 eV (29% of the mean size) in rev-vdW-DF2, 0.49 (43%) in r²SCAN+rVV10, 0.33 (29%) in optB88-vdW and 0.29 (25%) in RPBE. In rev-vdW-DF2, all of them were too strong. RPBE's error is mostly that of NH₃ and two alkanes, which it binds too weakly or not at all. In rev-vdW-DF2, 7 differences between them of over 0.2 eV (0.61 on average) were 25% off, and 100% had the right sign. So rev-vdW-DF2 missed our pass mark (0.2 eV and 25%, with differences under 50% off and 85% right in sign). Trends between faces are barely tested. No measured case had a halogen, a precursor or a large ligand, or was on Mo or a compound."], "members": [{"member": "Ir(211)", "rev-vdW-DF2": -0.28, "r²SCAN+rVV10": -0.41, "optB88-vdW": -0.34, "RPBE": 0.11}, {"member": "Rh(100)", "rev-vdW-DF2": -0.22, "r²SCAN+rVV10": -0.34, "optB88-vdW": -0.29, "RPBE": 0.12}, {"member": "Rh(111)", "rev-vdW-DF2": -0.22, "r²SCAN+rVV10": -0.34, "optB88-vdW": -0.29, "RPBE": 0.13}], "agreement": {"margin": 0.05, "all methods but RPBE": {"on_each_member's_sign": {"agree": 3, "disagree": 0}, "on_each_pair's_order": {"agree": 0, "disagree": 0, "too_close_to_tell": 3}}, "all methods": {"on_each_member's_sign": {"agree": 0, "disagree": 3}, "on_each_pair's_order": {"agree": 0, "disagree": 0, "too_close_to_tell": 3}}, "r²SCAN+rVV10 against rev-vdW-DF2": {"on_each_member's_sign": {"agree": 3, "disagree": 0}, "on_each_pair's_order": {"agree": 2, "disagree": 0, "too_close_to_tell": 1}, "mean_difference": -0.123, "mean_absolute_difference_as_percent_of_the_mean_size": 51.4, "mean_absolute_difference_in_changes_between_members_as_percent_of_their_mean_size": null}, "optB88-vdW against rev-vdW-DF2": {"on_each_member's_sign": {"agree": 3, "disagree": 0}, "on_each_pair's_order": {"agree": 0, "disagree": 0, "too_close_to_tell": 3}, "mean_difference": -0.0667, "mean_absolute_difference_as_percent_of_the_mean_size": 27.8, "mean_absolute_difference_in_changes_between_members_as_percent_of_their_mean_size": null}, "RPBE against rev-vdW-DF2": {"on_each_member's_sign": {"agree": 0, "disagree": 3}, "on_each_pair's_order": {"agree": 0, "disagree": 0, "too_close_to_tell": 3}, "mean_difference": 0.36, "mean_absolute_difference_as_percent_of_the_mean_size": 150.0, "mean_absolute_difference_in_changes_between_members_as_percent_of_their_mean_size": null}}}]}